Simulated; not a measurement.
{"formula": "CsSrBiBr6", "space_group": "P312", "property": "orbital make-up of the electronic states", "method": {"name": "r²SCAN+rVV10, with Löwdin's projections of the states", "program": "our DFT code", "known_error": "In our tests on 61 crystals, our DFT code and VASP agreed within 0.05 eV on a centre and 1 point on a share nine times in ten, but another choice of orbitals often changes a share by 10 to 60% of itself, and typically moves a centre by 0.1 eV, or by 0.3 for an early metal's d and 0.7 for a metal's p."}, "notes": ["Our DFT code projects the states on free atoms' orbitals, made orthogonal by Löwdin's method, and our own script averages over energy, so counts and shares are approximate.", "A shell's centre is the mean energy of the middle 80% of its filled states, over all its element's atoms, and its marks are the means around their 10% and 90% points. Its count includes its share of the bonds, so a formally empty shell has one too.", "Energies are from the valence-band top, and states are counted down to −17 eV. A shell may have gaps between its marks, so its centre is a mean and needn't be a level. Weight in a distant band can pull a mark far out, and the centre too.", "The shares of the highest filled and the lowest empty state are means over any states that are degenerate with them. Those within 0.3 eV can differ, since a flatter band nearby can outweigh that state.", "The rest of the states lies in shells that aren't named, such as most elements' outer s, or in no orbital, as between the atoms. Most metals' empty p shells aren't projected on, so their neighbours' counts and shares take in part of that weight.", "The empty d shell of Sr is projected on for the shares, and not for the counts.", "The empty d shell of Cs isn't projected on, so the other atoms' shares take in part of that weight.", "The d shell of Sr is wide enough to take in part of the neighbours' states, so its weight in the filled states can be too high.", "These states are calculated without spin–orbit coupling, which would split Bi 6p, Br 4p and Cs 5p.", "The remaining notes are on the crystal's structure and ground state.", "Without spin–orbit coupling, the gap in r²SCAN+rVV10 of a compound of Pb, Bi or Po can be far wider than the real one, as it is in PbTe and Bi₂Te₃.", "With spin–orbit coupling a gap in r²SCAN+rVV10 is usually too narrow, so it needn't be nearer the real one than the gap without."], "structure": {"cell": {"a": 7.73, "c": 7.378}, "sites": [["Cs", "1a", 0, 0, 0], ["Sr", "1d", "1/3", "2/3", 0.5], ["Bi", "1f", "2/3", "1/3", 0.5], ["Br", "6l", 0.3896, 0.0161, 0.7309]], "relaxed_in": "r²SCAN+rVV10", "starting_structure": "a calculated one from the Alexandria database"}, "values": {"filled_shells": {"Cs 5p": {"electrons_per_atom": 6.0, "centre_eV": -6.46, "lower_mark_eV": -6.5, "upper_mark_eV": -6.4}, "Bi 6s": {"electrons_per_atom": 2.0, "centre_eV": -9.07, "lower_mark_eV": -12.3, "upper_mark_eV": -2.6}, "Bi 6p": {"electrons_per_atom": 2.0, "centre_eV": null, "lower_mark_eV": null, "upper_mark_eV": -2.7}, "Br 4p": {"electrons_per_atom": 5.6, "centre_eV": -1.1, "lower_mark_eV": -2.6, "upper_mark_eV": -0.4}}, "shares_within_0.3_eV_of_the_valence_band_top_percent": {"Br 4p": 85, "Bi 6s": 12, "Sr 4d": 2, "the rest": 1}, "shares_within_0.3_eV_of_the_conduction_band_bottom_percent": {"Bi 6p": 60, "Br 4p": 24, "Sr 4d": 3, "the rest": 13}, "shares_of_the_highest_filled_state_percent": {"Br 4p": 87, "Bi 6s": 12, "Sr 4d": 1, "the rest": 1}, "shares_of_the_lowest_empty_state_percent": {"Bi 6p": 60, "Br 4p": 22, "Sr 4d": 4, "the rest": 14}}, "ground_state": {"method": "r²SCAN+rVV10", "program": "our DFT code", "energy_above_hull_meV_per_atom": 56, "magnetic_order": "none"}, "notes_on_the_results": {"notes": ["Part of Bi 6p lies far down, among the s bands, which pull its lower mark down to −12.2 eV, and can pull its centre too, which comes out at −3.54 eV, so neither is given as a value.", "The highest energy at which Cs 5p holds most of the states is −6.40 eV, and the next band begins 3.50 eV above that."]}, "run_times": {"this_property": ["Our DFT code, r²SCAN+rVV10 single point with density of states, 2 runs (9 atoms, 4×4×4 k-mesh, 648-point k-mesh for the density of states): 20 s each on 16 vCPUs (AMD EPYC).", "Of these, the runs added for the analysis of the shells (methods run: r²SCAN+rVV10) used 5.3 vCPU-minutes.", "Of these, the runs added for the analysis of the band edges (methods run: r²SCAN+rVV10) used 5.3 vCPU-minutes.", "A calculation may also rest on runs that weren't added for it."]}}